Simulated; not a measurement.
{"formula": "Mn2RhN", "space_group": "R3m", "property": "electric field gradients and quadrupole couplings", "method": {"name": "r²SCAN", "program": "dft", "known_error": "In our tests on 74 crystals, none a known magnet or with a U, 83 quadrupole couplings lay typically 10% from the measured ones, but small ones can be far off, and in four salts with nearly degenerate d orbitals Fe's Mössbauer splittings were mostly 1.6 to 3 times too large."}, "notes": ["The gradients are for atoms at rest. Vzz is the tensor's principal value of largest size. A coupling is the size of eQVzz/h, for the isotope's tabulated quadrupole moment Q (Stone, IAEA, INDC(NDS)-0833, 2021). A site's number counts its element's sites in the structure's order.", "The gradients are those of the magnetic state, whose order, uneven filling of the orbitals or slight distortion can give a site a gradient or an asymmetry that the structure's symmetry forbids. Where it makes a site's atoms differ, the largest is given. An NQR line leaves out the hyperfine field of that order, which would split it.", "The remaining notes are on the crystal's structure and ground state.", "r²SCAN can give a metal moments that are too large, or that the real one lacks, and can choose the wrong order.", "r²SCAN's large moments on Mn made several metals' volumes over 5% too large in our tests."], "caution": "Some of these results are doubtful; see the notes after them.", "values": {"sites": {"Mn1": {"Vzz_1e21_V_per_m2": -2.6, "asymmetry": 0.28, "Vzz_axis": "at 39° to its shortest bond (to N)", "isotope": "55Mn", "quadrupole_coupling_size_MHz": 20.7, "highest_NQR_line_MHz": 6.13}, "Mn2": {"Vzz_1e21_V_per_m2": -2.21, "asymmetry": 0.06, "Vzz_axis": "at 34° to its shortest bond (to N)", "isotope": "55Mn", "quadrupole_coupling_size_MHz": 17.7, "highest_NQR_line_MHz": 5.3}, "Rh": {"Vzz_1e21_V_per_m2": -2.34, "asymmetry": 0.04}, "N": {"Vzz_1e21_V_per_m2": -1.02, "asymmetry": 0.39, "isotope": "14N", "quadrupole_coupling_size_MHz": 0.503, "highest_NQR_line_MHz": 0.427}}}, "structure": {"cell": {"a": 2.853, "c": 19.599}, "sites": [["Mn", "3a", 0, 0, 0], ["Mn", "3a", 0, 0, 0.2112], ["Rh", "3a", 0, 0, 0.4385], ["N", "3a", 0, 0, 0.606]], "relaxed_in": "r²SCAN", "starting_structure": "a calculated one from the Alexandria database"}, "ground_state": {"method": "r²SCAN", "program": "dft", "energy_above_hull_meV_per_atom": 59, "magnetic_order": "antiferromagnetic"}, "notes_on_the_results": {"notes": ["By Löwdin's projections, Mn1's d orbitals hold 5.48 electrons, and dxy + dx²−y² − (dxz + dyz)/2 − dz² is −0.02, with z along the axis of Vzz; Mn2's d orbitals hold 5.51 electrons, and dxy + dx²−y² − (dxz + dyz)/2 − dz² is 0.00, with z along the axis of Vzz. These counts move charge from anions to cations, so they compare only between sites with like neighbours, and to about 0.03 electron. A positive imbalance makes Vzz more positive, but uneven p orbitals, which aren't counted, often outweigh it.", "At Rh and N, a coarser mesh of k-points may change the gradient by up to a quarter, or by 0.04 × 10²¹ V/m² where it is small.", "The remaining notes are on the crystal's structure and ground state.", "In its magnetic order, a distortion strains the crystal by up to 0.8% and shifts atoms by up to 0.04 Å, which is averaged out in the structure that is given."]}, "run_times": {"this_property": ["r²SCAN single point with electric field gradients, 2 runs (8 atoms, spin-polarised): 73 s (1,936 k-points) and 2.4 min (4,104 k-points) on 16 vCPUs (Intel Xeon).", "r²SCAN single point (8 atoms, 968 k-points, spin-polarised): 62 s on 16 vCPUs (Intel Xeon).", "Together these used 74 vCPU-minutes."]}}